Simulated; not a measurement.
{"formula": "HgC4N3H5Cl2", "space_group": "P2_1/m", "property": "surface energy and band edges", "of": {"face": "(0 1 1)", "termination": "half a plane of Hg, with H at 0.27 Å beneath it as cut"}, "method": {"name": "r²SCAN+rVV10 on a slab, with HSE06 for the band edges that are marked so", "program": "dft", "known_error": "In our tests on ten faces, ionisation energies were on average 0.4 eV off in HSE06 and 0.8 in r²SCAN, and up to 1.1 and 1.7 too low (MgO), and seven faces' affinities 0.3 and 0.4 eV off on average, and up to 0.9 and 1.2; the surface energy is untested."}, "notes": ["Layers, chains or molecules can stay where the learned potential left them, with forces under the limit, so the outer atoms' moves are unsure.", "The cut leaves half of one plane on each side, and a face that ends in a whole plane can have very different values.", "The cut breaks 1.7 Hg–Cl (2.50 Å) and 1.7 Hg–N (2.54 Å) bonds per nm², besides 3.4 H–Cl (2.24 Å) and 1.7 Hg–Cl (2.90 Å) contacts, for the two new faces together.", "The slab is bare and stoichiometric. A learned potential (PET-OMat) chose its cut and starting positions, from which r²SCAN+rVV10 relaxed it, with its middle held. A reconstruction may have been missed.", "The values leave out spin–orbit coupling.", "The remaining notes are on the crystal's structure and ground state.", "The gap in r²SCAN+rVV10 is typically 20 to 30% too narrow, by our tests."], "caution": "Some of these results are doubtful; see the notes after them.", "structure": {"cell": {"a": 3.756, "b": 13.801, "c": 7.025, "beta": 96.64}, "sites": [["Hg", "2a", 0, 0, 0], ["C", "2e", 0.0674, 0.25, 0.083], ["C", "2e", 0.8635, 0.25, 0.4391], ["C", "4f", 0.0861, 0.6646, 0.6581], ["N", "2e", 0.1791, 0.25, 0.9094], ["N", "4f", 0.012, 0.1636, 0.1656], ["H", "2e", 0.7842, 0.25, 0.582], ["H", "4f", 0.128, 0.5946, 0.5943], ["H", "4f", 0.2663, 0.1872, 0.8559], ["Cl", "4f", 0.4781, 0.555, 0.2532]], "relaxed_in": "r²SCAN+rVV10", "starting_structure": "a measured one from the Crystallography Open Database", "slab": {"atoms": 180, "thickness_A": 18.7, "surface_cell": {"a": 7.51, "b": 15.49, "gamma": 93.0}}}, "values": {"surface_energy_J_per_m2": 0.2, "ionisation_energy_eV": 6.41, "electron_affinity_eV": 3.55, "ionisation_energy_hse06_eV": 6.94, "electron_affinity_hse06_eV": 3.2, "gap_at_face_eV": 2.86, "tensile_surface_stress_averaged_over_directions_N_per_m": 0.1, "outer_atoms_move_out_from_slab_middle_A": {"Hg": -0.21}}, "ground_state": {"method": "r²SCAN+rVV10", "program": "dft", "energy_above_hull_meV_per_atom": 184, "magnetic_order": "none"}, "notes_on_the_results": {"notes": ["Relaxing forms new Hg–Cl bonds of 2.34 Å in place of severed ones.", "It moves Cl atoms by up to 5.3 Å, so the values are of a face that has rearranged, and may no longer end as it was cut.", "Another cut of this face gives 0.18 J/m², as the mean of its two sides.", "Another cut of this face gives 0.24 J/m², as the mean of its two sides."]}, "run_times": {"this_property": ["The learned potential PET-OMat, first guess at the structure, which DFT may not use (30 atoms): 10 s on 4 vCPUs (AMD EPYC).", "The learned potential PET-OMat, screening and relaxations of candidate slabs, 3 runs (at most 128 atoms): from 2.5 min (1 face) to 13 min (13 faces) on 16 vCPUs (AMD EPYC), summing to 22 min.", "r²SCAN+rVV10 relaxation in a fixed cell, 9 runs (cell with vacuum): from 56 s (90 atoms, 10 k-points, 8 steps) to 3.6 min (120 atoms, 6 k-points, 21 steps) on 16 vCPUs (Intel Xeon), summing to 18 min.", "r²SCAN+rVV10 single point, 19 runs: from 7 s (30 atoms, 48 k-points) to 94 s (180 atoms, 6 k-points, cell with vacuum) on 16 vCPUs (Intel Xeon), summing to 9.6 min.", "r²SCAN+rVV10 single point with band energies, 5 runs: from 11 s (30 atoms, 30 k-points, bands at 1 k-point) to 2.5 min (180 atoms, 6 k-points, bands at 17 k-points, cell with vacuum) on 16 vCPUs (Intel Xeon), summing to 6.9 min.", "r²SCAN+rVV10 single point with band energies (30 atoms, 24 k-points, bands at 1 k-point): 12 s on 4 vCPUs (Intel Xeon).", "HSE06 single point with band energies (30 atoms, 30 k-points, bands at 3 k-points): 35 s on 16 vCPUs (Intel Xeon).", "HSE06 single point, 4 runs (cell with vacuum): from 61 s (60 atoms, 4 k-points) to 1.8 min (120 atoms, 2 k-points) on 16 vCPUs (Intel Xeon), summing to 5.5 min.", "Together these used 17 vCPU-hours.", "These runs were for 5 cuts of its faces together."]}}